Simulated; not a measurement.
{"material": "amorphous Mg₀.₇Al₀.₃O₁.₁₅ on 4H-SiC", "family": "amorphous insulators on GaN and silicon carbide", "design": {"channel": "4H-SiC", "host": "Mg", "guest": "Al", "share": 0.3, "nitrogen": 0}, "what": "one periodic stack of amorphous Mg₀.₇Al₀.₃O₁.₁₅ and 4H-SiC(0001), with two interfaces", "formula": "Al16Mg38C120H24O74Si120", "method": "Quenched from the melt with the learned potential PET-MAD, and partly relaxed in r²SCAN with the channel's inner planes held. The barriers use this stack's line-up, HSE06 edges for the channel, and dielectric-dependent PBE0 edges for the vibrating glass. The channel is two mirrored halves, whose backs are capped with hydrogen and face each other across a gap.", "check_against_measurements": {"summary": "Barriers for holes were compared with 18 photoemission values from three groups, mostly of simple oxides on GaN. A change of insulator within one group's values was 0.63 eV off, against 1.03 eV for predicting no change, but among the metal oxides alone it was hardly better than predicting no change. Barriers for electrons failed the same check (1.6 eV off, no better than no change), and oxynitrides, the interface's own dipole and the other properties are unchecked.", "properties": {"barrier for holes": {"bar": "missed, with an error in a change of 0.63 eV, where 0.5 was allowed and predicting no change gives 1.03", "least_change_taken_as_resolved": "0.65 eV"}}, "failed": {"barrier for electrons": "an error in a change of 1.63 eV, against a bar of 0.50 and 1.60 for predicting no change"}}, "known_limit": "Against 12 measured cases on GaN and SiC, ten of this method's conduction edges were within about 0.8 eV, as often high as low. MgO's was about 3 eV too low, and that of an oxide of Al and Ti 1.5 eV too high. So a change in the barrier for electrons between insulators was no better than predicting none.", "caveats": ["By our own rule, a cell is partly crystallised if its cations' strongest Bragg peak is over half a perfect crystal's. Glassy ones have 0.15 to 0.4 of it, and some lie between.", "The hybrid's gaps of these glasses can miss those of real films by about 2 eV either way. Silica's is 9.9 eV against a measured 8.9 (Afanas'ev and Stesmans, 2000), and MgO's barriers on GaN are 2.3 eV for holes and 0.1 for electrons, against a measured 1.2 and 2.8 (Supardan and colleagues, 2019)."], "why_null": "On GaN, this method put the conduction edge about 3 eV too low for MgO, and 1.5 eV too high for an oxide of Al and Ti, so it gives no barrier for electrons for insulators like those.", "quench_ps": 13.8, "partly_crystallised": false, "strongest_bragg_peak_of_the_cations": 0.35, "barriers_ev": {"electrons": null, "holes": 2.767}, "r2scan_gap_at_one_k_point_ev": 2.826, "largest_force_left_ev_angstrom": 0.09, "structure_from_learned_potential": {"lattice_angstrom": [[9.228, 5.328, 0.0], [-9.228, 5.328, 0.0], [0.0, 0.0, 45.068]], "sites_fractional": [["Si", 0.0034, 0.5037, 0.6084], ["Si", 0.1689, 0.8375, 0.6085], ["Si", 0.0028, 0.0032, 0.6084], ["Si", 0.1714, 0.3372, 0.6083], ["Si", 0.3352, 0.669, 0.6085], ["Si", 0.3348, 0.1705, 0.6079], ["Si", 0.5009, 0.5018, 0.607], ["Si", 0.668, 0.8356, 0.6079], ["Si", 0.5017, 0.0036, 0.6075], ["Si", 0.6696, 0.3359, 0.6069], ["Si", 0.836, 0.6716, 0.608], ["Si", 0.8358, 0.1695, 0.6076], ["C", 0.1693, 0.6705, 0.5946], ["C", 0.3346, 0.0037, 0.5944], ["C", 0.1683, 0.1692, 0.5944], ["C", 0.3351, 0.503, 0.594], ["C", 0.5015, 0.8358, 0.5944], ["C", 0.5014, 0.3349, 0.5938], ["C", 0.6683, 0.669, 0.5942], ["C", 0.8356, 0.0018, 0.5944], ["C", 0.669, 0.1689, 0.5937], ["C", 0.8363, 0.5041, 0.5943], ["C", 0.0023, 0.8368, 0.5944], ["C", 0.0037, 0.3365, 0.5947], ["Si", 0.1671, 0.6673, 0.5524], ["Si", 0.3333, 0.0006, 0.5522], ["Si", 0.1668, 0.167, 0.5522], ["Si", 0.3333, 0.5005, 0.552], ["Si", 0.5001, 0.8336, 0.5522], ["Si", 0.5, 0.3333, 0.5519], ["Si", 0.6669, 0.6671, 0.5521], ["Si", 0.8337, 0.0002, 0.5522], ["Si", 0.667, 0.1668, 0.5519], ["Si", 0.834, 0.5009, 0.5522], ["Si", 0.0004, 0.8339, 0.5523], ["Si", 0.0008, 0.334, 0.5523], ["C", 0.1667, 0.5, 0.5383], ["C", 0.3333, 0.8333, 0.5383], ["C", 0.1667, 1.0, 0.5383], ["C", 0.3333, 0.3333, 0.5383], ["C", 0.5, 0.6667, 0.5383], ["C", 0.5, 0.1667, 0.5383], ["C", 0.6667, 0.5, 0.5383], ["C", 0.8333, 0.8333, 0.5383], ["C", 0.6667, 1.0, 0.5383], ["C", 0.8333, 0.3333, 0.5383], ["C", 0.0, 0.6667, 0.5383], ["C", 0.0, 0.1667, 0.5383], ["Si", 0.1667, 0.5, 0.4963], ["Si", 0.3333, 0.8333, 0.4963], ["Si", 0.1667, 1.0, 0.4963], ["Si", 0.3333, 0.3333, 0.4963], ["Si", 0.5, 0.6667, 0.4963], ["Si", 0.5, 0.1667, 0.4963], ["Si", 0.6667, 0.5, 0.4963], ["Si", 0.8333, 0.8333, 0.4963], ["Si", 0.6667, 1.0, 0.4963], ["Si", 0.8333, 0.3333, 0.4963], ["Si", 0.0, 0.6667, 0.4963], ["Si", 0.0, 0.1667, 0.4963], ["C", 0.1667, 0.6667, 0.4823], ["C", 0.3333, 0.0, 0.4823], ["C", 0.1667, 0.1667, 0.4823], ["C", 0.3333, 0.5, 0.4823], ["C", 0.5, 0.8333, 0.4823], ["C", 0.5, 0.3333, 0.4823], ["C", 0.6667, 0.6667, 0.4823], ["C", 0.8333, 0.0, 0.4823], ["C", 0.6667, 0.1667, 0.4823], ["C", 0.8333, 0.5, 0.4823], ["C", 0.0, 0.8333, 0.4823], ["C", 0.0, 0.3333, 0.4823], ["Si", 0.1667, 0.6667, 0.4404], ["Si", 0.3333, 0.0, 0.4404], ["Si", 0.1667, 0.1667, 0.4404], ["Si", 0.3333, 0.5, 0.4404], ["Si", 0.5, 0.8333, 0.4404], ["Si", 0.5, 0.3333, 0.4404], ["Si", 0.6667, 0.6667, 0.4404], ["Si", 0.8333, 0.0, 0.4404], ["Si", 0.6667, 0.1667, 0.4404], ["Si", 0.8333, 0.5, 0.4404], ["Si", 0.0, 0.8333, 0.4404], ["Si", 0.0, 0.3333, 0.4404], ["C", 1.0, 0.5, 0.4266], ["C", 0.1667, 0.8333, 0.4266], ["C", 0.0, 0.0, 0.4266], ["C", 0.1667, 0.3333, 0.4266], ["C", 0.3333, 0.6667, 0.4266], ["C", 0.3333, 0.1667, 0.4266], ["C", 0.5, 0.5, 0.4266], ["C", 0.6667, 0.8333, 0.4266], ["C", 0.5, 1.0, 0.4266], ["C", 0.6667, 0.3333, 0.4266], ["C", 0.8333, 0.6667, 0.4266], ["C", 0.8333, 0.1667, 0.4266], ["Si", 1.0, 0.5, 0.3846], ["Si", 0.1667, 0.8333, 0.3846], ["Si", 0.0, 0.0, 0.3846], ["Si", 0.1667, 0.3333, 0.3846], ["Si", 0.3333, 0.6667, 0.3846], ["Si", 0.3333, 0.1667, 0.3846], ["Si", 0.5, 0.5, 0.3846], ["Si", 0.6667, 0.8333, 0.3846], ["Si", 0.5, 1.0, 0.3846], ["Si", 0.6667, 0.3333, 0.3846], ["Si", 0.8333, 0.6667, 0.3846], ["Si", 0.8333, 0.1667, 0.3846], ["C", 0.1667, 0.6667, 0.3706], ["C", 0.3333, 0.0, 0.3706], ["C", 0.1667, 0.1667, 0.3706], ["C", 0.3333, 0.5, 0.3706], ["C", 0.5, 0.8333, 0.3706], ["C", 0.5, 0.3333, 0.3706], ["C", 0.6667, 0.6667, 0.3706], ["C", 0.8333, 0.0, 0.3706], ["C", 0.6667, 0.1667, 0.3706], ["C", 0.8333, 0.5, 0.3706], ["C", 0.0, 0.8333, 0.3706], ["C", 0.0, 0.3333, 0.3706], ["H", 0.1667, 0.6667, 0.3469], ["H", 0.3333, 0.0, 0.3469], ["H", 0.1667, 0.1667, 0.3469], ["H", 0.3333, 0.5, 0.3469], ["H", 0.5, 0.8333, 0.3469], ["H", 0.5, 0.3333, 0.3469], ["H", 0.6667, 0.6667, 0.3469], ["H", 0.8333, 0.0, 0.3469], ["H", 0.6667, 0.1667, 0.3469], ["H", 0.8333, 0.5, 0.3469], ["H", 0.0, 0.8333, 0.3469], ["H", 0.0, 0.3333, 0.3469], ["Si", 0.9988, 0.5032, 0.0005], ["Si", 0.1638, 0.8338, 0.9989], ["Si", 0.002, 0.0044, 0.0], ["Si", 0.1651, 0.3368, 0.0006], ["Si", 0.3352, 0.6721, 0.9995], ["Si", 0.3374, 0.1682, 0.9982], ["Si", 0.5001, 0.5017, 0.9998], ["Si", 0.6731, 0.8376, 0.9987], ["Si", 0.4991, 0.0, 0.9994], ["Si", 0.6637, 0.3305, 0.9996], ["Si", 0.8297, 0.6639, 0.9994], ["Si", 0.8347, 0.1705, 0.0017], ["C", 0.1666, 0.6694, 0.0135], ["C", 0.3321, 0.9997, 0.0131], ["C", 0.1702, 0.1703, 0.0127], ["C", 0.3333, 0.503, 0.0134], ["C", 0.5041, 0.836, 0.013], ["C", 0.4996, 0.3343, 0.0137], ["C", 0.6667, 0.6689, 0.0134], ["C", 0.8357, 0.0034, 0.0141], ["C", 0.6651, 0.1658, 0.014], ["C", 0.831, 0.4988, 0.0138], ["C", 0.9979, 0.8338, 0.0131], ["C", 0.0001, 0.337, 0.0148], ["Si", 0.1667, 0.6674, 0.0557], ["Si", 0.333, 0.9999, 0.0554], ["Si", 0.1678, 0.1673, 0.0555], ["Si", 0.3335, 0.5006, 0.0557], ["Si", 0.501, 0.8339, 0.0554], ["Si", 0.4997, 0.3333, 0.0557], ["Si", 0.6668, 0.6673, 0.0556], ["Si", 0.8335, 0.0001, 0.056], ["Si", 0.666, 0.1664, 0.056], ["Si", 0.8327, 0.4997, 0.0558], ["Si", 0.9997, 0.8333, 0.0555], ["Si", 0.0001, 0.3342, 0.0564], ["C", 0.1667, 0.5, 0.0697], ["C", 0.3333, 0.8333, 0.0697], ["C", 0.1667, 1.0, 0.0697], ["C", 0.3333, 0.3333, 0.0697], ["C", 0.5, 0.6667, 0.0697], ["C", 0.5, 0.1667, 0.0697], ["C", 0.6667, 0.5, 0.0697], ["C", 0.8333, 0.8333, 0.0697], ["C", 0.6667, 1.0, 0.0697], ["C", 0.8333, 0.3333, 0.0697], ["C", 0.0, 0.6667, 0.0697], ["C", 0.0, 0.1667, 0.0697], ["Si", 0.1667, 0.5, 0.1117], ["Si", 0.3333, 0.8333, 0.1117], ["Si", 0.1667, 1.0, 0.1117], ["Si", 0.3333, 0.3333, 0.1117], ["Si", 0.5, 0.6667, 0.1117], ["Si", 0.5, 0.1667, 0.1117], ["Si", 0.6667, 0.5, 0.1117], ["Si", 0.8333, 0.8333, 0.1117], ["Si", 0.6667, 1.0, 0.1117], ["Si", 0.8333, 0.3333, 0.1117], ["Si", 0.0, 0.6667, 0.1117], ["Si", 0.0, 0.1667, 0.1117], ["C", 0.1667, 0.6667, 0.1257], ["C", 0.3333, 0.0, 0.1257], ["C", 0.1667, 0.1667, 0.1257], ["C", 0.3333, 0.5, 0.1257], ["C", 0.5, 0.8333, 0.1257], ["C", 0.5, 0.3333, 0.1257], ["C", 0.6667, 0.6667, 0.1257], ["C", 0.8333, 0.0, 0.1257], ["C", 0.6667, 0.1667, 0.1257], ["C", 0.8333, 0.5, 0.1257], ["C", 0.0, 0.8333, 0.1257], ["C", 0.0, 0.3333, 0.1257], ["Si", 0.1667, 0.6667, 0.1676], ["Si", 0.3333, 0.0, 0.1676], ["Si", 0.1667, 0.1667, 0.1676], ["Si", 0.3333, 0.5, 0.1676], ["Si", 0.5, 0.8333, 0.1676], ["Si", 0.5, 0.3333, 0.1676], ["Si", 0.6667, 0.6667, 0.1676], ["Si", 0.8333, 0.0, 0.1676], ["Si", 0.6667, 0.1667, 0.1676], ["Si", 0.8333, 0.5, 0.1676], ["Si", 0.0, 0.8333, 0.1676], ["Si", 0.0, 0.3333, 0.1676], ["C", 1.0, 0.5, 0.1815], ["C", 0.1667, 0.8333, 0.1815], ["C", 0.0, 0.0, 0.1815], ["C", 0.1667, 0.3333, 0.1815], ["C", 0.3333, 0.6667, 0.1815], ["C", 0.3333, 0.1667, 0.1815], ["C", 0.5, 0.5, 0.1815], ["C", 0.6667, 0.8333, 0.1815], ["C", 0.5, 1.0, 0.1815], ["C", 0.6667, 0.3333, 0.1815], ["C", 0.8333, 0.6667, 0.1815], ["C", 0.8333, 0.1667, 0.1815], ["Si", 1.0, 0.5, 0.2235], ["Si", 0.1667, 0.8333, 0.2235], ["Si", 0.0, 0.0, 0.2235], ["Si", 0.1667, 0.3333, 0.2235], ["Si", 0.3333, 0.6667, 0.2235], ["Si", 0.3333, 0.1667, 0.2235], ["Si", 0.5, 0.5, 0.2235], ["Si", 0.6667, 0.8333, 0.2235], ["Si", 0.5, 1.0, 0.2235], ["Si", 0.6667, 0.3333, 0.2235], ["Si", 0.8333, 0.6667, 0.2235], ["Si", 0.8333, 0.1667, 0.2235], ["C", 0.1667, 0.6667, 0.2375], ["C", 0.3333, 0.0, 0.2375], ["C", 0.1667, 0.1667, 0.2375], ["C", 0.3333, 0.5, 0.2375], ["C", 0.5, 0.8333, 0.2375], ["C", 0.5, 0.3333, 0.2375], ["C", 0.6667, 0.6667, 0.2375], ["C", 0.8333, 0.0, 0.2375], ["C", 0.6667, 0.1667, 0.2375], ["C", 0.8333, 0.5, 0.2375], ["C", 0.0, 0.8333, 0.2375], ["C", 0.0, 0.3333, 0.2375], ["H", 0.1667, 0.6667, 0.2612], ["H", 0.3333, 0.0, 0.2612], ["H", 0.1667, 0.1667, 0.2612], ["H", 0.3333, 0.5, 0.2612], ["H", 0.5, 0.8333, 0.2612], ["H", 0.5, 0.3333, 0.2612], ["H", 0.6667, 0.6667, 0.2612], ["H", 0.8333, 0.0, 0.2612], ["H", 0.6667, 0.1667, 0.2612], ["H", 0.8333, 0.5, 0.2612], ["H", 0.0, 0.8333, 0.2612], ["H", 0.0, 0.3333, 0.2612], ["O", 0.867, 0.5898, 0.8091], ["O", 0.1749, 0.7586, 0.8173], ["O", 0.3452, 0.1585, 0.9616], ["Mg", 0.5043, 0.1795, 0.6672], ["O", 0.9869, 0.3556, 0.9099], ["O", 0.4991, 0.6259, 0.8052], ["Mg", 0.5456, 0.0592, 0.8768], ["Mg", 0.7294, 0.3711, 0.8131], ["O", 0.5001, 0.007, 0.644], ["Al", 0.178, 0.8213, 0.7153], ["Al", 0.6549, 0.146, 0.7651], ["O", 0.3384, 0.9765, 0.6993], ["Al", 0.9317, 0.7559, 0.8856], ["O", 0.1899, 0.1949, 0.6936], ["Mg", 0.34, 0.8329, 0.6679], ["O", 0.1708, 0.8435, 0.6451], ["Mg", 0.9829, 0.6628, 0.9385], ["O", 0.2051, 0.6798, 0.9063], ["O", 0.6213, 0.1503, 0.8026], ["O", 0.0066, 0.0123, 0.9636], ["Al", 0.1908, 0.2381, 0.732], ["O", 0.6376, 0.1495, 0.9153], ["O", 0.7239, 0.9376, 0.8188], ["Al", 0.2398, 0.7495, 0.7816], ["O", 0.994, 0.3268, 0.6928], ["O", 0.6536, 0.6713, 0.6988], ["O", 0.8678, 0.8121, 0.8549], ["Mg", 0.7944, 0.159, 0.8261], ["O", 0.4983, 0.5032, 0.9634], ["Mg", 0.6842, 0.3439, 0.7209], ["O", 0.1556, 0.8278, 0.962], ["Mg", 0.0095, 0.7895, 0.8269], ["O", 0.8459, 0.1848, 0.965], ["O", 0.2038, 0.1287, 0.8973], ["O", 0.9098, 0.3461, 0.8069], ["Mg", 0.0008, 0.6619, 0.6695], ["Mg", 0.7354, 0.3515, 0.8953], ["Mg", 0.5027, 0.6842, 0.6711], ["O", 0.9692, 0.147, 0.8462], ["O", 0.8367, 0.6787, 0.645], ["Mg", 0.1115, 0.1666, 0.7893], ["Mg", 0.3668, 0.3298, 0.8952], ["O", 0.3394, 0.6794, 0.9632], ["Al", 0.861, 0.915, 0.9379], ["Al", 0.5003, 0.168, 0.9366], ["O", 0.3611, 0.4983, 0.6912], ["O", 0.3897, 0.0683, 0.8539], ["O", 0.7417, 0.2233, 0.8622], ["Al", 0.2569, 0.0151, 0.8811], ["O", 0.3842, 0.3963, 0.8554], ["Mg", 0.8673, 0.1803, 0.7222], ["O", 0.1737, 0.6813, 0.6943], ["Al", 0.5024, 0.4897, 0.7156], ["O", 0.6691, 0.8366, 0.6447], ["Mg", 0.4423, 0.2766, 0.7631], ["Mg", 0.0063, 0.1747, 0.6699], ["O", 0.0424, 0.2356, 0.7517], ["Al", 0.1572, 0.5038, 0.8956], ["Mg", 0.6494, 0.4845, 0.9422], ["Mg", 0.843, 0.3422, 0.6694], ["Mg", 0.314, 0.8231, 0.9382], ["O", 0.012, 0.9637, 0.8053], ["Al", 0.5222, 0.0183, 0.716], ["O", 0.1668, 0.8168, 0.7543], ["Al", 0.8889, 0.9601, 0.8338], ["O", 0.7002, 0.859, 0.962], ["Mg", 0.0399, 0.5377, 0.8207], ["O", 0.8363, 0.17, 0.6439], ["Al", 0.3381, 0.3424, 0.6684], ["Mg", 0.1702, 0.5032, 0.6775], ["Mg", 0.3226, 0.5124, 0.7761], ["Mg", 0.1772, 0.341, 0.8465], ["Mg", 0.4321, 0.9911, 0.8196], ["O", 0.6471, 0.3175, 0.9635], ["O", 0.8534, 0.5739, 0.9002], ["O", 0.0066, 0.0055, 0.6455], ["O", 0.0237, 0.8276, 0.6995], ["Mg", 0.7192, 0.6028, 0.7814], ["O", 0.5566, 0.3976, 0.8], ["O", 0.9607, 0.8448, 0.9196], ["O", 0.2096, 0.1181, 0.7569], ["O", 0.8059, 0.2995, 0.7483], ["Mg", 0.7105, 0.8634, 0.7269], ["O", 0.4982, 0.3515, 0.6905], ["Al", 0.5346, 0.8059, 0.8169], ["O", 0.4973, 0.4959, 0.6435], ["O", 0.4292, 0.8431, 0.789], ["Mg", 0.6713, 0.503, 0.6653], ["O", 0.2584, 0.3519, 0.8046], ["O", 0.6369, 0.4853, 0.7417], ["O", 0.1725, 0.5634, 0.7761], ["O", 0.1522, 0.3499, 0.964], ["O", 0.1137, 0.8349, 0.8696], ["O", 0.338, 0.6698, 0.645], ["O", 0.827, 0.7848, 0.7529], ["O", 0.8371, 0.0058, 0.6953], ["Mg", 0.9926, 0.3827, 0.7674], ["Mg", 0.2479, 0.7463, 0.8621], ["Mg", 0.8802, 0.1715, 0.8861], ["O", 0.8208, 0.5058, 0.6932], ["Mg", 0.6834, 0.0323, 0.9411], ["O", 0.1455, 0.5127, 0.8558], ["O", 0.4635, 0.8578, 0.8483], ["O", 0.3493, 0.9991, 0.9139], ["O", 0.5151, 0.8645, 0.695], ["O", 0.4988, 0.0006, 0.9625], ["Mg", 0.8189, 0.6575, 0.7202], ["Al", 0.992, 0.34, 0.9486], ["Al", 0.4429, 0.4432, 0.8203], ["O", 0.8148, 0.01, 0.913], ["Mg", 0.6759, 0.0098, 0.6679], ["O", 0.5168, 0.1531, 0.7441], ["O", 0.9936, 0.4968, 0.9633], ["O", 0.6545, 0.1694, 0.6928], ["O", 0.1841, 0.3373, 0.6451], ["O", 0.2835, 0.4542, 0.9063], ["Mg", 0.0394, 0.9077, 0.7632], ["O", 0.6706, 0.3369, 0.6433], ["O", 0.3347, 0.1786, 0.6454], ["Mg", 0.3366, 0.5108, 0.9461], ["O", 0.6602, 0.0116, 0.7427], ["Mg", 0.169, 0.0089, 0.6722], ["Mg", 0.1684, 0.0213, 0.937], ["Mg", 0.838, 0.8486, 0.6692], ["O", 0.0042, 0.505, 0.6447], ["O", 0.5402, 0.3309, 0.9124], ["O", 0.8193, 0.6472, 0.9633], ["O", 0.3591, 0.401, 0.744]]}, "structure_after_r2scan": {"lattice_angstrom": [[9.228, 5.328, 0.0], [-9.228, 5.328, 0.0], [0.0, 0.0, 45.068]], "sites_fractional": [["Si", 0.0013, 0.5, 0.6087], ["Si", 0.1669, 0.834, 0.6087], ["Si", 0.0007, 0.9996, 0.6087], ["Si", 0.1693, 0.3338, 0.6086], ["Si", 0.3333, 0.6654, 0.6087], ["Si", 0.3328, 0.1673, 0.6081], ["Si", 0.4989, 0.4984, 0.6074], ["Si", 0.6661, 0.8322, 0.6082], ["Si", 0.4997, 0.0002, 0.6077], ["Si", 0.6676, 0.3326, 0.6073], ["Si", 0.8339, 0.6678, 0.6083], ["Si", 0.8335, 0.1659, 0.608], ["C", 0.1674, 0.6672, 0.5948], ["C", 0.3329, 0.0007, 0.5945], ["C", 0.1665, 0.1663, 0.5945], ["C", 0.3333, 0.4998, 0.5941], ["C", 0.4999, 0.8328, 0.5945], ["C", 0.4998, 0.3322, 0.594], ["C", 0.6664, 0.6659, 0.5944], ["C", 0.8338, 0.9989, 0.5946], ["C", 0.6672, 0.1661, 0.5939], ["C", 0.8345, 0.5009, 0.5945], ["C", 0.0004, 0.8336, 0.5946], ["C", 0.0017, 0.3333, 0.5949], ["Si", 0.1668, 0.6668, 0.5526], ["Si", 0.3331, 0.0002, 0.5524], ["Si", 0.1665, 0.1665, 0.5524], ["Si", 0.3331, 0.5, 0.5523], ["Si", 0.4999, 0.8331, 0.5524], ["Si", 0.4997, 0.3329, 0.5521], ["Si", 0.6666, 0.6665, 0.5523], ["Si", 0.8334, 0.9997, 0.5525], ["Si", 0.6667, 0.1664, 0.5521], ["Si", 0.8337, 0.5004, 0.5524], ["Si", 0.0, 0.8334, 0.5525], ["Si", 0.0006, 0.3335, 0.5526], ["C", 0.1667, 0.5, 0.5383], ["C", 0.3333, 0.8333, 0.5383], ["C", 0.1667, 1.0, 0.5383], ["C", 0.3333, 0.3333, 0.5383], ["C", 0.5, 0.6667, 0.5383], ["C", 0.5, 0.1667, 0.5383], ["C", 0.6667, 0.5, 0.5383], ["C", 0.8333, 0.8333, 0.5383], ["C", 0.6667, 1.0, 0.5383], ["C", 0.8333, 0.3333, 0.5383], ["C", 0.0, 0.6667, 0.5383], ["C", 0.0, 0.1667, 0.5383], ["Si", 0.1667, 0.5, 0.4963], ["Si", 0.3333, 0.8333, 0.4963], ["Si", 0.1667, 1.0, 0.4963], ["Si", 0.3333, 0.3333, 0.4963], ["Si", 0.5, 0.6667, 0.4963], ["Si", 0.5, 0.1667, 0.4963], ["Si", 0.6667, 0.5, 0.4963], ["Si", 0.8333, 0.8333, 0.4963], ["Si", 0.6667, 1.0, 0.4963], ["Si", 0.8333, 0.3333, 0.4963], ["Si", 0.0, 0.6667, 0.4963], ["Si", 0.0, 0.1667, 0.4963], ["C", 0.1667, 0.6667, 0.4823], ["C", 0.3333, 0.0, 0.4823], ["C", 0.1667, 0.1667, 0.4823], ["C", 0.3333, 0.5, 0.4823], ["C", 0.5, 0.8333, 0.4823], ["C", 0.5, 0.3333, 0.4823], ["C", 0.6667, 0.6667, 0.4823], ["C", 0.8333, 0.0, 0.4823], ["C", 0.6667, 0.1667, 0.4823], ["C", 0.8333, 0.5, 0.4823], ["C", 0.0, 0.8333, 0.4823], ["C", 0.0, 0.3333, 0.4823], ["Si", 0.1667, 0.6667, 0.4404], ["Si", 0.3333, 0.0, 0.4404], ["Si", 0.1667, 0.1667, 0.4404], ["Si", 0.3333, 0.5, 0.4404], ["Si", 0.5, 0.8333, 0.4404], ["Si", 0.5, 0.3333, 0.4404], ["Si", 0.6667, 0.6667, 0.4404], ["Si", 0.8333, 0.0, 0.4404], ["Si", 0.6667, 0.1667, 0.4404], ["Si", 0.8333, 0.5, 0.4404], ["Si", 0.0, 0.8333, 0.4404], ["Si", 0.0, 0.3333, 0.4404], ["C", 1.0, 0.5, 0.4266], ["C", 0.1667, 0.8333, 0.4266], ["C", 0.0, 0.0, 0.4266], ["C", 0.1667, 0.3333, 0.4266], ["C", 0.3333, 0.6667, 0.4266], ["C", 0.3333, 0.1667, 0.4266], ["C", 0.5, 0.5, 0.4266], ["C", 0.6667, 0.8333, 0.4266], ["C", 0.5, 1.0, 0.4266], ["C", 0.6667, 0.3333, 0.4266], ["C", 0.8333, 0.6667, 0.4266], ["C", 0.8333, 0.1667, 0.4266], ["Si", 1.0, 0.5, 0.3846], ["Si", 0.1667, 0.8333, 0.3846], ["Si", 0.0, 0.0, 0.3846], ["Si", 0.1667, 0.3333, 0.3846], ["Si", 0.3333, 0.6667, 0.3846], ["Si", 0.3333, 0.1667, 0.3846], ["Si", 0.5, 0.5, 0.3846], ["Si", 0.6667, 0.8333, 0.3846], ["Si", 0.5, 1.0, 0.3846], ["Si", 0.6667, 0.3333, 0.3846], ["Si", 0.8333, 0.6667, 0.3846], ["Si", 0.8333, 0.1667, 0.3846], ["C", 0.1667, 0.6667, 0.3706], ["C", 0.3333, 0.0, 0.3706], ["C", 0.1667, 0.1667, 0.3706], ["C", 0.3333, 0.5, 0.3706], ["C", 0.5, 0.8333, 0.3706], ["C", 0.5, 0.3333, 0.3706], ["C", 0.6667, 0.6667, 0.3706], ["C", 0.8333, 0.0, 0.3706], ["C", 0.6667, 0.1667, 0.3706], ["C", 0.8333, 0.5, 0.3706], ["C", 0.0, 0.8333, 0.3706], ["C", 0.0, 0.3333, 0.3706], ["H", 0.1667, 0.6667, 0.3469], ["H", 0.3333, 0.0, 0.3469], ["H", 0.1667, 0.1667, 0.3469], ["H", 0.3333, 0.5, 0.3469], ["H", 0.5, 0.8333, 0.3469], ["H", 0.5, 0.3333, 0.3469], ["H", 0.6667, 0.6667, 0.3469], ["H", 0.8333, 0.0, 0.3469], ["H", 0.6667, 0.1667, 0.3469], ["H", 0.8333, 0.5, 0.3469], ["H", 0.0, 0.8333, 0.3469], ["H", 0.0, 0.3333, 0.3469], ["Si", 0.998, 0.5007, 0.0007], ["Si", 0.163, 0.832, 0.999], ["Si", 0.0004, 0.0022, 0.0001], ["Si", 0.164, 0.3343, 0.0007], ["Si", 0.3345, 0.6701, 0.9994], ["Si", 0.3361, 0.166, 0.9982], ["Si", 0.4999, 0.4999, 0.9996], ["Si", 0.6716, 0.8354, 0.999], ["Si", 0.498, 0.9984, 0.9996], ["Si", 0.663, 0.329, 0.9995], ["Si", 0.8289, 0.6619, 0.9996], ["Si", 0.8335, 0.1682, 0.0019], ["C", 0.166, 0.6675, 0.0135], ["C", 0.3312, 0.998, 0.0132], ["C", 0.1692, 0.1683, 0.0127], ["C", 0.3328, 0.501, 0.0133], ["C", 0.5028, 0.8344, 0.013], ["C", 0.4988, 0.3327, 0.0136], ["C", 0.6658, 0.667, 0.0135], ["C", 0.8347, 0.0016, 0.0143], ["C", 0.6644, 0.1644, 0.014], ["C", 0.8307, 0.497, 0.0139], ["C", 0.9972, 0.8323, 0.0131], ["C", 0.9993, 0.3348, 0.0149], ["Si", 0.1666, 0.667, 0.0555], ["Si", 0.3328, 0.9995, 0.0554], ["Si", 0.1677, 0.1671, 0.0553], ["Si", 0.3334, 0.5002, 0.0555], ["Si", 0.5008, 0.8336, 0.0553], ["Si", 0.4996, 0.333, 0.0555], ["Si", 0.6665, 0.6669, 0.0555], ["Si", 0.8333, 0.9999, 0.056], ["Si", 0.6658, 0.1661, 0.0558], ["Si", 0.8325, 0.4992, 0.0557], ["Si", 0.9994, 0.8329, 0.0554], ["Si", 0.9999, 0.3338, 0.0564], ["C", 0.1667, 0.5, 0.0697], ["C", 0.3333, 0.8333, 0.0697], ["C", 0.1667, 1.0, 0.0697], ["C", 0.3333, 0.3333, 0.0697], ["C", 0.5, 0.6667, 0.0697], ["C", 0.5, 0.1667, 0.0697], ["C", 0.6667, 0.5, 0.0697], ["C", 0.8333, 0.8333, 0.0697], ["C", 0.6667, 1.0, 0.0697], ["C", 0.8333, 0.3333, 0.0697], ["C", 0.0, 0.6667, 0.0697], ["C", 0.0, 0.1667, 0.0697], ["Si", 0.1667, 0.5, 0.1117], ["Si", 0.3333, 0.8333, 0.1117], ["Si", 0.1667, 1.0, 0.1117], ["Si", 0.3333, 0.3333, 0.1117], ["Si", 0.5, 0.6667, 0.1117], ["Si", 0.5, 0.1667, 0.1117], ["Si", 0.6667, 0.5, 0.1117], ["Si", 0.8333, 0.8333, 0.1117], ["Si", 0.6667, 1.0, 0.1117], ["Si", 0.8333, 0.3333, 0.1117], ["Si", 0.0, 0.6667, 0.1117], ["Si", 0.0, 0.1667, 0.1117], ["C", 0.1667, 0.6667, 0.1257], ["C", 0.3333, 0.0, 0.1257], ["C", 0.1667, 0.1667, 0.1257], ["C", 0.3333, 0.5, 0.1257], ["C", 0.5, 0.8333, 0.1257], ["C", 0.5, 0.3333, 0.1257], ["C", 0.6667, 0.6667, 0.1257], ["C", 0.8333, 0.0, 0.1257], ["C", 0.6667, 0.1667, 0.1257], ["C", 0.8333, 0.5, 0.1257], ["C", 0.0, 0.8333, 0.1257], ["C", 0.0, 0.3333, 0.1257], ["Si", 0.1667, 0.6667, 0.1676], ["Si", 0.3333, 0.0, 0.1676], ["Si", 0.1667, 0.1667, 0.1676], ["Si", 0.3333, 0.5, 0.1676], ["Si", 0.5, 0.8333, 0.1676], ["Si", 0.5, 0.3333, 0.1676], ["Si", 0.6667, 0.6667, 0.1676], ["Si", 0.8333, 0.0, 0.1676], ["Si", 0.6667, 0.1667, 0.1676], ["Si", 0.8333, 0.5, 0.1676], ["Si", 0.0, 0.8333, 0.1676], ["Si", 0.0, 0.3333, 0.1676], ["C", 1.0, 0.5, 0.1815], ["C", 0.1667, 0.8333, 0.1815], ["C", 0.0, 0.0, 0.1815], ["C", 0.1667, 0.3333, 0.1815], ["C", 0.3333, 0.6667, 0.1815], ["C", 0.3333, 0.1667, 0.1815], ["C", 0.5, 0.5, 0.1815], ["C", 0.6667, 0.8333, 0.1815], ["C", 0.5, 1.0, 0.1815], ["C", 0.6667, 0.3333, 0.1815], ["C", 0.8333, 0.6667, 0.1815], ["C", 0.8333, 0.1667, 0.1815], ["Si", 1.0, 0.5, 0.2235], ["Si", 0.1667, 0.8333, 0.2235], ["Si", 0.0, 0.0, 0.2235], ["Si", 0.1667, 0.3333, 0.2235], ["Si", 0.3333, 0.6667, 0.2235], ["Si", 0.3333, 0.1667, 0.2235], ["Si", 0.5, 0.5, 0.2235], ["Si", 0.6667, 0.8333, 0.2235], ["Si", 0.5, 1.0, 0.2235], ["Si", 0.6667, 0.3333, 0.2235], ["Si", 0.8333, 0.6667, 0.2235], ["Si", 0.8333, 0.1667, 0.2235], ["C", 0.1667, 0.6667, 0.2375], ["C", 0.3333, 0.0, 0.2375], ["C", 0.1667, 0.1667, 0.2375], ["C", 0.3333, 0.5, 0.2375], ["C", 0.5, 0.8333, 0.2375], ["C", 0.5, 0.3333, 0.2375], ["C", 0.6667, 0.6667, 0.2375], ["C", 0.8333, 0.0, 0.2375], ["C", 0.6667, 0.1667, 0.2375], ["C", 0.8333, 0.5, 0.2375], ["C", 0.0, 0.8333, 0.2375], ["C", 0.0, 0.3333, 0.2375], ["H", 0.1667, 0.6667, 0.2612], ["H", 0.3333, 0.0, 0.2612], ["H", 0.1667, 0.1667, 0.2612], ["H", 0.3333, 0.5, 0.2612], ["H", 0.5, 0.8333, 0.2612], ["H", 0.5, 0.3333, 0.2612], ["H", 0.6667, 0.6667, 0.2612], ["H", 0.8333, 0.0, 0.2612], ["H", 0.6667, 0.1667, 0.2612], ["H", 0.8333, 0.5, 0.2612], ["H", 0.0, 0.8333, 0.2612], ["H", 0.0, 0.3333, 0.2612], ["O", 0.8545, 0.566, 0.8109], ["O", 0.1614, 0.7422, 0.8174], ["O", 0.3424, 0.1535, 0.9617], ["Mg", 0.5009, 0.1724, 0.6673], ["O", 0.9783, 0.3468, 0.9101], ["O", 0.4854, 0.6066, 0.8064], ["Mg", 0.5311, 0.0535, 0.8775], ["Mg", 0.7167, 0.3465, 0.8165], ["O", 0.497, 0.0017, 0.6442], ["Al", 0.1718, 0.8119, 0.7156], ["Al", 0.6473, 0.1318, 0.7653], ["O", 0.3318, 0.9677, 0.6994], ["Al", 0.9204, 0.7443, 0.8865], ["O", 0.1851, 0.1856, 0.6938], ["Mg", 0.3349, 0.8254, 0.668], ["O", 0.1675, 0.8379, 0.6453], ["Mg", 0.9812, 0.6558, 0.9391], ["O", 0.1921, 0.6687, 0.907], ["O", 0.6108, 0.1312, 0.8027], ["O", 0.0033, 0.0087, 0.9637], ["Al", 0.1823, 0.223, 0.7324], ["O", 0.6358, 0.1451, 0.9151], ["O", 0.7115, 0.9195, 0.8196], ["Al", 0.2287, 0.7326, 0.7821], ["O", 0.9885, 0.318, 0.6932], ["O", 0.6486, 0.6606, 0.6994], ["O", 0.8528, 0.7929, 0.8555], ["Mg", 0.7817, 0.139, 0.8264], ["O", 0.4979, 0.5006, 0.9632], ["Mg", 0.6771, 0.3317, 0.7214], ["O", 0.1545, 0.8255, 0.9621], ["Mg", 0.9945, 0.7696, 0.8276], ["O", 0.8436, 0.1814, 0.9652], ["O", 0.1956, 0.1163, 0.8981], ["O", 0.9023, 0.3242, 0.8073], ["Mg", 0.9962, 0.6548, 0.6697], ["Mg", 0.7269, 0.3455, 0.8955], ["Mg", 0.4982, 0.6757, 0.6714], ["O", 0.9531, 0.1286, 0.8476], ["O", 0.8332, 0.6718, 0.6453], ["Mg", 0.098, 0.1492, 0.7896], ["Mg", 0.356, 0.3182, 0.8961], ["O", 0.3382, 0.6762, 0.9632], ["Al", 0.8572, 0.9109, 0.9382], ["Al", 0.498, 0.1634, 0.9372], ["O", 0.3566, 0.4896, 0.6919], ["O", 0.3742, 0.0518, 0.8533], ["O", 0.7265, 0.2202, 0.8607], ["Al", 0.2454, 0.0021, 0.8812], ["O", 0.3683, 0.377, 0.856], ["Mg", 0.8594, 0.1693, 0.722], ["O", 0.1685, 0.673, 0.6944], ["Al", 0.4947, 0.4769, 0.7164], ["O", 0.6663, 0.8305, 0.645], ["Mg", 0.4318, 0.2583, 0.764], ["Mg", 0.0023, 0.1673, 0.6701], ["O", 0.0319, 0.2184, 0.7516], ["Al", 0.1486, 0.4943, 0.8958], ["Mg", 0.6504, 0.4831, 0.9415], ["Mg", 0.8393, 0.3358, 0.6696], ["Mg", 0.3101, 0.8164, 0.9381], ["O", 0.0004, 0.9474, 0.8063], ["Al", 0.5154, 0.0066, 0.7162], ["O", 0.1577, 0.8014, 0.7545], ["Al", 0.8756, 0.9423, 0.8348], ["O", 0.6977, 0.8559, 0.9625], ["Mg", 0.028, 0.5192, 0.8205], ["O", 0.8322, 0.1637, 0.6443], ["Al", 0.3335, 0.335, 0.6687], ["Mg", 0.1653, 0.4947, 0.6778], ["Mg", 0.3121, 0.4967, 0.777], ["Mg", 0.1633, 0.3243, 0.8468], ["Mg", 0.4216, 0.9738, 0.8196], ["O", 0.6459, 0.3149, 0.9634], ["O", 0.8407, 0.5638, 0.9021], ["O", 0.0031, 0.9998, 0.6457], ["O", 0.0174, 0.8186, 0.6996], ["Mg", 0.709, 0.5785, 0.7824], ["O", 0.5436, 0.377, 0.801], ["O", 0.9541, 0.8379, 0.92], ["O", 0.1992, 0.1022, 0.7576], ["O", 0.7971, 0.2863, 0.7487], ["Mg", 0.7093, 0.8534, 0.7278], ["O", 0.493, 0.3422, 0.6908], ["Al", 0.5221, 0.7875, 0.8177], ["O", 0.4941, 0.4907, 0.644], ["O", 0.4169, 0.8227, 0.7896], ["Mg", 0.6667, 0.4965, 0.6658], ["O", 0.2444, 0.3338, 0.805], ["O", 0.6287, 0.4711, 0.7423], ["O", 0.1604, 0.5464, 0.7769], ["O", 0.1505, 0.3466, 0.9641], ["O", 0.1013, 0.8208, 0.8704], ["O", 0.3351, 0.664, 0.6452], ["O", 0.8207, 0.7685, 0.7541], ["O", 0.832, 0.9962, 0.6956], ["Mg", 0.9828, 0.3649, 0.7678], ["Mg", 0.2366, 0.7341, 0.862], ["Mg", 0.8665, 0.1626, 0.8866], ["O", 0.8157, 0.4963, 0.6938], ["Mg", 0.6801, 0.0283, 0.9415], ["O", 0.1341, 0.4989, 0.8562], ["O", 0.4518, 0.8424, 0.8487], ["O", 0.3473, 0.9912, 0.9132], ["O", 0.5077, 0.8548, 0.6948], ["O", 0.4968, 0.9993, 0.9626], ["Mg", 0.8115, 0.6442, 0.7209], ["Al", 0.9897, 0.3354, 0.9488], ["Al", 0.429, 0.4232, 0.821], ["O", 0.8077, 0.0028, 0.9133], ["Mg", 0.6706, 0.0012, 0.668], ["O", 0.5085, 0.1382, 0.7445], ["O", 0.9927, 0.4925, 0.9636], ["O", 0.6493, 0.1598, 0.6934], ["O", 0.1807, 0.3318, 0.6454], ["O", 0.2758, 0.4469, 0.9069], ["Mg", 0.031, 0.892, 0.7641], ["O", 0.6671, 0.3314, 0.6437], ["O", 0.3319, 0.1737, 0.6456], ["Mg", 0.3352, 0.5075, 0.9463], ["O", 0.6532, 0.9982, 0.7428], ["Mg", 0.1659, 0.0015, 0.6722], ["Mg", 0.1636, 0.013, 0.9377], ["Mg", 0.8354, 0.8413, 0.6695], ["O", 0.0006, 0.4992, 0.645], ["O", 0.5325, 0.3221, 0.9127], ["O", 0.8185, 0.6431, 0.9637], ["O", 0.3505, 0.3856, 0.7445]]}, "definitions": "The barrier for holes is the channel's valence edge less the insulator's, and that for electrons is the insulator's conduction edge less the channel's. By our own rule, the glass's valence edge passes over one filled level for every 20 anions, which in oxides usually puts it 0.2 to 0.7 eV under the highest, and with nitrogen can put it further. Its conduction edge passes over up to as many empty levels that are spread over fewer than ten atoms.", "run_times": ["r²SCAN and HSE06 on the channel's crystal (8 atoms): 8 s on 16 vCPUs (Intel Xeon).", "melt, quench and vibrations of the glass with PET-MAD, 6 runs (129 atoms): 3,215 to 3,412 s each on 4 vCPUs (AMD EPYC).", "r²SCAN relaxation of the glass in the DFT code, 6 runs (129 atoms): 93 to 545 s each on 16 vCPUs (AMD EPYC, Intel Xeon).", "levels of the glass in the DFT code, once with HSE06 and twice with dielectric-dependent PBE0, 6 runs (129 atoms): 276 to 616 s each on 16 vCPUs (AMD EPYC, Intel Xeon).", "melt and quench of the insulator on the channel with PET-MAD, 10 runs (296 atoms): 680 to 1,750 s each on 16 vCPUs (AMD EPYC, Intel Xeon).", "r²SCAN relaxation of the stack in the DFT code, 10 runs (392 atoms): 143 to 506 s each on 16 vCPUs (AMD EPYC, Intel Xeon)."]}